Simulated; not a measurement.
{"material": "NiAl(110) on NaTaO₃(010) (orthorhombic perovskite structure)", "family": "metal films on ceramics with which they would react", "design": {"metal": "NiAl(110)", "substrate": "NaTaO3(010)"}, "interface": "NiAl(110) on NaTaO₃(010) (orthorhombic perovskite structure)", "metal_structure": "caesium chloride", "model": "A clean film on a clean face, at 0 K. It is strained to a common cell with at least six of its atoms to a layer, and never to a smaller one or a multiple of that, even where the two lattices match, so it usually meets the face at many different sites. The work of adhesion is the work to part them, or twice the metal's surface energy if that is less. The contact angle follows from it by the Young–Dupré equation.", "method": "r²SCAN+rVV10 with PAW at 450 eV, in the DFT code. The learned potential PET-MAD searched for the face's reconstruction and the film's placing, and DFT relaxed the lowest that it found, with the ceramic's lower half held and the film's outer layers rigid. There is no dipole correction. The ceramic's surface energy is that of the lowest reconstruction that PET-MAD found in short searches of the face's smallest cell and of larger ones, by r²SCAN+rVV10, with its own PAW datasets and a smooth cutoff centred on 540 eV. It was relaxed on the slab's top, and the underside's share was taken off, so that the value is for a slab with it on both faces. A longer search might lower it. Each material's crystal, the ceramic's surface energy, the metal's and an insulator's band edges were calculated once beforehand, and aren't among this design's timed runs. The crystals and edges are from the DFT code, and a surface energy whose method isn't given above is from the DFT code.", "check_against_measurements": {"summary": "This method failed its check. On 45 pairs that would react, changes in the work of adhesion were 1.3 J/m² from those of liquid drops, mostly read at second hand, where 0.45 was allowed and predicting none gives 0.94. Under half of the large changes had the right sign. The drops' works were divided by 0.78, for temperature. A real drop lies on the products of its reaction, while this film lies on the unreacted crystal. The angle was not scored, and the height and any barrier are unchecked.", "properties": {}}, "warnings": ["This face is polar, so half of its outermost plane was moved to the slab's other side. A real one may be compensated otherwise.", "There is no Hubbard U, and no spin unless the metal is a magnet, so electrons that pass to the oxide's cations are poorly described.", "The film is perfectly ordered, and none of its elements is let gather at a face. Its contact angle is only formal."], "caution": "Some of these results are doubtful; see the notes after them.", "work_of_adhesion_J_per_m2": null, "work_to_part_J_per_m2": null, "work_to_part_before_sides_relax_J_per_m2": null, "work_to_part_by_PET_MAD_J_per_m2": null, "given_back_as_sides_relax_J_per_m2": null, "contact_angle_degrees": null, "metal_surface_energy_J_per_m2": 2.0, "ceramic_surface_energy_mean_of_both_faces_J_per_m2": 1.21, "first_layer_above_highest_ceramic_atom_angstrom": 2.39, "first_layer_to_nearest_ceramic_atom": {"Al–Ta": {"least_angstrom": 3.6, "mean_angstrom": 4.19, "film_atoms": 8, "film_atoms_near_the_least": 3, "near_means_within_angstrom": 0.35}, "Al–O": {"least_angstrom": 1.87, "mean_angstrom": 2.92, "film_atoms": 8, "film_atoms_near_the_least": 3, "near_means_within_angstrom": 0.35}, "Al–Na": {"least_angstrom": 2.89, "mean_angstrom": 3.17, "film_atoms": 8, "film_atoms_near_the_least": 6, "near_means_within_angstrom": 0.35}, "Ni–Ta": {"least_angstrom": 4.04, "mean_angstrom": 4.67, "film_atoms": 8, "film_atoms_near_the_least": 2, "near_means_within_angstrom": 0.35}, "Ni–O": {"least_angstrom": 3.28, "mean_angstrom": 3.49, "film_atoms": 8, "film_atoms_near_the_least": 6, "near_means_within_angstrom": 0.35}, "Ni–Na": {"least_angstrom": 2.69, "mean_angstrom": 3.37, "film_atoms": 8, "film_atoms_near_the_least": 2, "near_means_within_angstrom": 0.35}}, "in_the_top_angstrom_of_a_cell_of_the_bare_face": "1 Na and 2 O, for the reconstruction under the film", "area_angstrom2": 89.7, "film_principal_strains": [0.0088, -0.0369], "angle_as_laid_between_film_shortest_in_plane_bond_and_face_shortest_repeat_degrees": 34.0, "k_mesh": [5, 2, 1], "electron_barrier_with_HSE06_edges_eV": null, "ceramic_HSE06_gap_on_its_mesh_eV": 4.28, "barrier_range_over_the_middle_atoms_eV": null, "barrier_definition": "The bulk's HSE06 conduction edge, lined up on the electrostatic potential at the slab's middle atoms, less the slab's r²SCAN+rVV10 Fermi level. The range is the span of those atoms' line-ups. That span is between single sites of a thin, relaxed slab, and isn't the mean's error. In 173 test designs the innermost atoms alone moved the mean by at most about 0.25 eV.", "bulk_HSE06_and_r2SCAN_edges_seconds_on_16_CPUs": 293, "crystals": ["NaTaO₃ is indexed in Pnma, with a = 5.504 Å, b = 7.742 Å, c = 5.435 Å, as DFT relaxed it. It started from the Crystallography Open Database's entry 2310716, which PET-MAD relaxed first.", "NiAl is indexed in Pm-3m, with a = 2.857 Å, as DFT relaxed it. It started from the Crystallography Open Database's entry 9008802, which PET-MAD relaxed first."], "structure_relaxed_by_PET_MAD": {"cell_angstrom": [[0.0, 5.504, 0.0], [-16.304, 0.0, 0.0], [0.0, 0.0, 35.183]], "elements": ["Ta", "Ta", "Ta", "O", "O", "O", "O", "O", "O", "Na", "Na", "Na", "Na", "Na", "Na", "O", "O", "O", "O", "O", "O", "O", "O", "O", "O", "O", "O", "Ta", "Ta", "Ta", "Ta", "Ta", "Ta", "O", "O", "O", "O", "O", "O", "Na", "Na", "Na", "Na", "Na", "Na", "O", "O", "O", "O", "O", "O", "O", "O", "O", "O", "O", "O", "Ta", "Ta", "Ta", "Ta", "Ta", "Ta", "O", "O", "O", "O", "O", "O", "Na", "Na", "Na", "Na", "Na", "Na", "O", "O", "O", "O", "O", "O", "O", "O", "O", "O", "O", "O", "Ta", "Ta", "Ta", "Ta", "Ta", "Ta", "O", "O", "O", "O", "O", "O", "Na", "Na", "Na", "Na", "Na", "Na", "O", "O", "O", "O", "O", "O", "O", "O", "O", "O", "O", "O", "Ta", "Ta", "Ta", "Al", "Al", "Al", "Al", "Al", "Al", "Al", "Al", "Ni", "Ni", "Ni", "Ni", "Ni", "Ni", "Ni", "Ni", "Al", "Al", "Al", "Al", "Al", "Al", "Al", "Al", "Ni", "Ni", "Ni", "Ni", "Ni", "Ni", "Ni", "Ni", "Al", "Al", "Al", "Al", "Al", "Al", "Al", "Al", "Ni", "Ni", "Ni", "Ni", "Ni", "Ni", "Ni", "Ni", "Al", "Al", "Al", "Al", "Al", "Al", "Al", "Al", "Ni", "Ni", "Ni", "Ni", "Ni", "Ni", "Ni", "Ni"], "positions_angstrom": [[-9.627, 4.029, 6.962], [-4.192, 4.029, 6.962], [-15.062, 4.029, 6.962], [-8.678, 5.152, 5.887], [-3.243, 5.152, 5.887], [-14.113, 5.152, 5.887], [-10.575, 2.871, 5.948], [-5.14, 2.871, 5.948], [-16.01, 2.871, 5.948], [-7.053, 1.205, 6.636], [-1.618, 1.205, 6.636], [-12.488, 1.205, 6.636], [-12.353, 3.98, 5.5], [-6.918, 3.98, 5.5], [-1.484, 3.98, 5.5], [-5.636, 5.275, 7.498], [-0.201, 5.275, 7.498], [-11.071, 5.275, 7.498], [-8.02, 2.97, 7.484], [-2.585, 2.97, 7.484], [-13.454, 2.97, 7.484], [-9.726, 3.884, 9.1], [-4.291, 3.884, 9.1], [-15.161, 3.884, 9.1], [-9.244, 1.133, 9.268], [-3.81, 1.133, 9.268], [-14.679, 1.133, 9.268], [-10.811, 0.085, 9.435], [-5.376, 0.085, 9.435], [-16.246, 0.085, 9.435], [-8.075, 2.81, 9.454], [-2.64, 2.81, 9.454], [-13.51, 2.81, 9.454], [-6.566, 1.579, 9.598], [-1.131, 1.579, 9.598], [-12.001, 1.579, 9.598], [-6.96, 4.309, 9.819], [-1.525, 4.309, 9.819], [-12.394, 4.309, 9.819], [-8.126, 0.162, 11.366], [-2.691, 0.162, 11.366], [-13.561, 0.162, 11.366], [-5.452, 2.945, 11.358], [-0.018, 2.945, 11.358], [-10.887, 2.945, 11.358], [-10.468, 5.394, 11.372], [-5.033, 5.394, 11.372], [-15.902, 5.394, 11.372], [-8.55, 2.685, 11.369], [-3.115, 2.685, 11.369], [-13.985, 2.685, 11.369], [-7.011, 4.342, 13.015], [-1.576, 4.342, 13.015], [-12.446, 4.342, 13.015], [-6.576, 1.59, 13.015], [-1.141, 1.59, 13.015], [-12.01, 1.59, 13.015], [-8.152, 2.752, 13.304], [-2.717, 2.752, 13.304], [-13.587, 2.752, 13.304], [-10.87, 0.0, 13.304], [-5.435, 0.0, 13.304], [0.0, 0.0, 13.304], [-9.305, 1.176, 13.641], [-3.863, 1.177, 13.641], [-14.736, 1.172, 13.64], [-9.716, 3.927, 13.615], [-4.285, 3.928, 13.616], [-15.157, 3.922, 13.606], [-8.169, 5.301, 15.232], [-2.714, 5.337, 15.242], [-13.63, 5.321, 15.274], [-10.861, 2.592, 15.227], [-5.401, 2.597, 15.219], [-16.246, 2.627, 15.283], [-5.841, 0.11, 15.259], [-0.372, 0.042, 15.298], [-11.298, 0.064, 15.261], [-7.722, 2.854, 15.253], [-2.308, 2.87, 15.264], [-13.221, 2.866, 15.293], [-9.69, 3.936, 16.767], [-4.249, 3.96, 16.766], [-15.117, 3.96, 16.96], [-9.263, 1.152, 16.981], [-3.848, 1.174, 17.063], [-14.726, 1.181, 17.1], [-10.775, 5.445, 17.14], [-5.357, 5.465, 17.127], [-16.239, 5.48, 17.209], [-8.098, 2.652, 17.157], [-2.676, 2.694, 17.169], [-13.509, 2.664, 17.222], [-6.527, 1.618, 17.436], [-1.138, 1.622, 17.37], [-11.947, 1.61, 17.381], [-7.018, 4.392, 17.455], [-1.606, 4.376, 17.594], [-12.421, 4.362, 17.581], [-9.456, 4.481, 21.011], [-4.366, 3.892, 20.93], [-15.026, 4.191, 20.816], [-3.994, 1.216, 20.066], [-15.054, 1.454, 20.209], [-9.744, 1.624, 20.091], [-10.672, 5.262, 19.138], [-5.251, 5.128, 19.13], [-16.311, 5.371, 19.218], [-8.436, 3.098, 19.058], [-3.015, 3.013, 19.149], [-13.659, 2.931, 19.218], [-7.919, 5.758, 20.145], [-2.473, 5.219, 20.985], [-13.259, 5.461, 20.428], [-6.547, 3.358, 21.067], [-0.513, 2.961, 20.453], [-11.307, 3.221, 21.016], [-7.014, 4.368, 19.534], [-1.523, 4.204, 19.682], [-12.249, 4.219, 19.668], [-18.987, 5.608, 22.83], [-14.997, 5.67, 23.588], [-10.92, 5.704, 23.57], [-23.19, 5.717, 23.5], [-19.071, 8.371, 23.553], [-15.017, 8.4, 23.608], [-11.054, 8.434, 22.854], [-23.113, 8.47, 22.843], [-21.081, 6.999, 23.556], [-17.055, 6.988, 23.657], [-12.966, 7.068, 23.67], [-8.915, 7.153, 23.578], [-21.078, 4.339, 23.653], [-17.036, 4.301, 23.677], [-12.974, 4.279, 23.681], [-8.914, 4.232, 23.661], [-21.123, 5.68, 25.606], [-17.048, 5.663, 25.624], [-12.953, 5.671, 25.625], [-8.883, 5.686, 25.582], [-21.115, 8.409, 25.57], [-17.053, 8.409, 25.617], [-12.956, 8.421, 25.623], [-8.883, 8.416, 25.62], [-19.083, 7.023, 25.635], [-15.003, 7.039, 25.679], [-10.922, 7.064, 25.634], [-23.152, 7.062, 25.601], [-19.082, 4.305, 25.605], [-15.004, 4.289, 25.68], [-10.917, 4.281, 25.609], [-23.151, 4.281, 25.563], [-19.074, 5.668, 27.663], [-14.998, 5.668, 27.663], [-10.922, 5.668, 27.663], [-23.151, 5.668, 27.663], [-19.074, 8.42, 27.663], [-14.998, 8.42, 27.663], [-10.922, 8.42, 27.663], [-23.151, 8.42, 27.663], [-21.113, 7.044, 27.663], [-17.036, 7.044, 27.663], [-12.96, 7.044, 27.663], [-8.884, 7.044, 27.663], [-21.113, 4.292, 27.663], [-17.036, 4.292, 27.663], [-12.96, 4.292, 27.663], [-8.884, 4.292, 27.663], [-21.113, 5.668, 29.683], [-17.036, 5.668, 29.683], [-12.96, 5.668, 29.683], [-8.884, 5.668, 29.683], [-21.113, 8.42, 29.683], [-17.036, 8.42, 29.683], [-12.96, 8.42, 29.683], [-8.884, 8.42, 29.683], [-19.074, 7.044, 29.683], [-14.998, 7.044, 29.683], [-10.922, 7.044, 29.683], [-23.151, 7.044, 29.683], [-19.074, 4.292, 29.683], [-14.998, 4.292, 29.683], [-10.922, 4.292, 29.683], [-23.151, 4.292, 29.683]]}, "structure_relaxed_by_DFT": {"cell_angstrom": [[0.0, 5.504, 0.0], [-16.304, 0.0, 0.0], [0.0, 0.0, 35.183]], "elements": ["Ta", "Ta", "Ta", "O", "O", "O", "O", "O", "O", "Na", "Na", "Na", "Na", "Na", "Na", "O", "O", "O", "O", "O", "O", "O", "O", "O", "O", "O", "O", "Ta", "Ta", "Ta", "Ta", "Ta", "Ta", "O", "O", "O", "O", "O", "O", "Na", "Na", "Na", "Na", "Na", "Na", "O", "O", "O", "O", "O", "O", "O", "O", "O", "O", "O", "O", "Ta", "Ta", "Ta", "Ta", "Ta", "Ta", "O", "O", "O", "O", "O", "O", "Na", "Na", "Na", "Na", "Na", "Na", "O", "O", "O", "O", "O", "O", "O", "O", "O", "O", "O", "O", "Ta", "Ta", "Ta", "Ta", "Ta", "Ta", "O", "O", "O", "O", "O", "O", "Na", "Na", "Na", "Na", "Na", "Na", "O", "O", "O", "O", "O", "O", "O", "O", "O", "O", "O", "O", "Ta", "Ta", "Ta", "Al", "Al", "Al", "Al", "Al", "Al", "Al", "Al", "Ni", "Ni", "Ni", "Ni", "Ni", "Ni", "Ni", "Ni", "Al", "Al", "Al", "Al", "Al", "Al", "Al", "Al", "Ni", "Ni", "Ni", "Ni", "Ni", "Ni", "Ni", "Ni", "Al", "Al", "Al", "Al", "Al", "Al", "Al", "Al", "Ni", "Ni", "Ni", "Ni", "Ni", "Ni", "Ni", "Ni", "Al", "Al", "Al", "Al", "Al", "Al", "Al", "Al", "Ni", "Ni", "Ni", "Ni", "Ni", "Ni", "Ni", "Ni"], "positions_angstrom": [[-9.627, 4.029, 6.962], [-4.192, 4.029, 6.962], [-15.062, 4.029, 6.962], [-8.678, 5.152, 5.887], [-3.243, 5.152, 5.887], [-14.113, 5.152, 5.887], [-10.575, 2.871, 5.948], [-5.14, 2.871, 5.948], [-16.01, 2.871, 5.948], [-7.053, 1.205, 6.636], [-1.618, 1.205, 6.636], [-12.488, 1.205, 6.636], [-12.353, 3.98, 5.5], [-6.918, 3.98, 5.5], [-1.484, 3.98, 5.5], [-5.636, 5.275, 7.498], [-0.201, 5.275, 7.498], [-11.071, 5.275, 7.498], [-8.02, 2.97, 7.484], [-2.585, 2.97, 7.484], [-13.454, 2.97, 7.484], [-9.726, 3.884, 9.1], [-4.291, 3.884, 9.1], [-15.161, 3.884, 9.1], [-9.244, 1.133, 9.268], [-3.81, 1.133, 9.268], [-14.679, 1.133, 9.268], [-10.811, 0.085, 9.435], [-5.376, 0.085, 9.435], [-16.246, 0.085, 9.435], [-8.075, 2.81, 9.454], [-2.64, 2.81, 9.454], [-13.51, 2.81, 9.454], [-6.566, 1.579, 9.598], [-1.131, 1.579, 9.598], [-12.001, 1.579, 9.598], [-6.96, 4.309, 9.819], [-1.525, 4.309, 9.819], [-12.394, 4.309, 9.819], [-8.126, 0.162, 11.366], [-2.691, 0.162, 11.366], [-13.561, 0.162, 11.366], [-5.452, 2.945, 11.358], [-0.018, 2.945, 11.358], [-10.887, 2.945, 11.358], [-10.468, 5.394, 11.372], [-5.033, 5.394, 11.372], [-15.902, 5.394, 11.372], [-8.55, 2.685, 11.369], [-3.115, 2.685, 11.369], [-13.985, 2.685, 11.369], [-7.011, 4.342, 13.015], [-1.576, 4.342, 13.015], [-12.446, 4.342, 13.015], [-6.576, 1.59, 13.015], [-1.141, 1.59, 13.015], [-12.01, 1.59, 13.015], [-8.152, 2.752, 13.304], [-2.717, 2.752, 13.304], [-13.587, 2.752, 13.304], [-10.87, 0.0, 13.304], [-5.435, 0.0, 13.304], [0.0, 0.0, 13.304], [-9.299, 1.167, 13.629], [-3.859, 1.167, 13.631], [-14.73, 1.163, 13.626], [-9.724, 3.916, 13.591], [-4.295, 3.917, 13.59], [-15.165, 3.911, 13.581], [-8.173, 5.289, 15.232], [-2.717, 5.318, 15.236], [-13.626, 5.308, 15.267], [-10.865, 2.586, 15.225], [-5.408, 2.587, 15.215], [-16.261, 2.616, 15.268], [-5.849, 0.088, 15.239], [-0.38, 0.031, 15.268], [-11.292, 0.048, 15.239], [-7.726, 2.86, 15.236], [-2.31, 2.884, 15.241], [-13.22, 2.875, 15.264], [-9.685, 3.935, 16.75], [-4.249, 3.951, 16.742], [-15.116, 3.954, 16.912], [-9.273, 1.156, 16.944], [-3.854, 1.171, 16.984], [-14.732, 1.177, 17.039], [-10.778, 5.438, 17.14], [-5.353, 5.451, 17.122], [-16.242, 5.47, 17.196], [-8.105, 2.647, 17.153], [-2.686, 2.678, 17.163], [-13.522, 2.655, 17.208], [-6.528, 1.614, 17.399], [-1.131, 1.619, 17.32], [-11.956, 1.601, 17.328], [-7.011, 4.381, 17.443], [-1.607, 4.37, 17.56], [-12.415, 4.346, 17.549], [-9.47, 4.462, 20.981], [-4.344, 3.933, 20.928], [-15.046, 4.191, 20.839], [-4.118, 1.271, 20.228], [-15.071, 1.456, 20.251], [-9.705, 1.612, 20.182], [-10.692, 5.286, 19.119], [-5.249, 5.16, 19.108], [-16.301, 5.374, 19.178], [-8.43, 3.078, 19.045], [-3.012, 2.982, 19.119], [-13.672, 2.915, 19.177], [-7.902, 5.728, 20.17], [-2.486, 5.237, 20.947], [-13.285, 5.442, 20.41], [-6.494, 3.314, 21.03], [-0.527, 2.984, 20.423], [-11.313, 3.22, 20.984], [-7.0, 4.351, 19.536], [-1.537, 4.22, 19.656], [-12.266, 4.214, 19.657], [-18.969, 5.615, 22.837], [-14.994, 5.676, 23.531], [-10.909, 5.706, 23.495], [-23.179, 5.711, 23.423], [-19.06, 8.378, 23.481], [-14.999, 8.406, 23.55], [-11.054, 8.442, 22.861], [-23.082, 8.464, 22.848], [-21.065, 6.996, 23.51], [-17.041, 7.005, 23.594], [-12.959, 7.064, 23.612], [-8.905, 7.157, 23.522], [-21.062, 4.352, 23.612], [-17.023, 4.301, 23.624], [-12.969, 4.294, 23.634], [-8.898, 4.226, 23.604], [-21.13, 5.687, 25.55], [-17.039, 5.669, 25.555], [-12.942, 5.677, 25.56], [-8.876, 5.69, 25.506], [-21.103, 8.414, 25.504], [-17.052, 8.413, 25.548], [-12.955, 8.424, 25.556], [-8.876, 8.42, 25.556], [-19.079, 7.018, 25.55], [-14.998, 7.044, 25.604], [-10.914, 7.076, 25.548], [-23.147, 7.079, 25.5], [-19.077, 4.32, 25.527], [-14.999, 4.295, 25.605], [-10.91, 4.277, 25.526], [-23.144, 4.279, 25.483], [-19.077, 5.673, 27.588], [-15.0, 5.673, 27.588], [-10.924, 5.673, 27.588], [-23.153, 5.673, 27.588], [-19.077, 8.425, 27.588], [-15.0, 8.425, 27.588], [-10.924, 8.425, 27.588], [-23.153, 8.425, 27.588], [-21.115, 7.049, 27.588], [-17.039, 7.049, 27.588], [-12.962, 7.049, 27.588], [-8.886, 7.049, 27.588], [-21.115, 4.297, 27.588], [-17.039, 4.297, 27.588], [-12.962, 4.297, 27.588], [-8.886, 4.297, 27.588], [-21.115, 5.673, 29.608], [-17.039, 5.673, 29.608], [-12.962, 5.673, 29.608], [-8.886, 5.673, 29.608], [-21.115, 8.425, 29.608], [-17.039, 8.425, 29.608], [-12.962, 8.425, 29.608], [-8.886, 8.425, 29.608], [-19.077, 7.049, 29.608], [-15.0, 7.049, 29.608], [-10.924, 7.049, 29.608], [-23.153, 7.049, 29.608], [-19.077, 4.297, 29.608], [-15.0, 4.297, 29.608], [-10.924, 4.297, 29.608], [-23.153, 4.297, 29.608]]}, "notes_on_the_results": {"warnings": ["The film wasn't laid on the reconstruction whose surface energy is given, but on a costlier one. On the lower one its height, its structure and any barrier could differ a good deal.", "By PET-MAD's energies of known phases, these two would react, by 0.10 eV an atom. This is their contact before any new phase has grown."], "why_null": "Values of work_of_adhesion_J_per_m2, work_to_part_J_per_m2, work_to_part_before_sides_relax_J_per_m2, work_to_part_by_PET_MAD_J_per_m2, given_back_as_sides_relax_J_per_m2, contact_angle_degrees, electron_barrier_with_HSE06_edges_eV and barrier_range_over_the_middle_atoms_eV that aren't known to be sound are left out."}, "run_times": ["search of a film's placings with PET-MAD (184 atoms): 220 s on 16 vCPUs (AMD EPYC).", "r²SCAN+rVV10 relaxation of a slab, 5 runs (64 to 184 atoms): 90 to 768 s each on 16 vCPUs (AMD EPYC, Intel Xeon).", "r²SCAN+rVV10 levels of a slab (184 atoms): 163 s on 16 vCPUs (AMD EPYC)."]}